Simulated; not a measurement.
{"formula": "Mg3Sb2", "space_group": "P-3m1", "property": "an insulator's band gap by Slater's half-occupation idea, a semilocal stand-in for GW", "method": {"name": "the DFT-1/2 method, starting from the crystal as relaxed in r²SCAN+rVV10", "program": "VASP 6.6.1; Quantum ESPRESSO 7.5 for the free atoms' tabulated potentials", "run_in": "PBEsol-1/2", "in_general": "Ferreira, Marques and Teles's method (2008) adds to PBEsol the change in an atom's potential on losing half an electron, cut off to give the widest gap. It is self-consistent, without spin–orbit coupling. Against Tran and Blaha's measured gaps (2017), ours average 0.3 eV too wide for 32 semiconductors (at worst 1.0), and too narrow for five wide-gap oxides (0.5), seven wide-gap halides (1.0), and copper(I) oxide and halides (0.9). Quantum ESPRESSO's atomic code gives that change in the potential, and VASP the levels. Our own scripts trim the change, add it to the PAW data, choose the shells and radii, and find the band edges.", "caveats": ["Its base functional and its rule for d shells were kept here partly because the alternatives overshot measured gaps further, and this crystal may have been among those compared."]}, "values": {"band_gap_in_PBEsol-1/2_in_eV": 1.34, "excess_of_the_least_direct_gap_over_the_band_gap_in_PBEsol-1/2_in_eV": 0.91}, "structure": {"cell": {"a": 4.554, "c": 7.216}, "sites": [["Mg", "1a", 0, 0, 0], ["Mg", "2d", "1/3", "2/3", 0.3666], ["Sb", "2d", "1/3", "2/3", 0.7721]], "relaxed_in": "r²SCAN+rVV10", "starting_structure": "a measured one from the Crystallography Open Database"}, "notes_on_the_results": {"notes": ["Band gap in PBEsol-1/2, by VASP, on the structure that r²SCAN+rVV10 gave: 1.34 eV, indirect, from Γ to a point near k = (0.43, 0, 0.33). The least direct gap is 2.25 eV, at Γ. Here k is in the reciprocal axes of the conventional cell.", "In plain PBEsol, the valence top's projection on the atoms' orbitals is 94% Sb p. Half an electron was taken from Sb 5p.", "The radius was scanned on a coarser k-mesh, where plain PBEsol gives a gap of 0.21 eV. With Sb 5p's potential cut off at 1.91, 2.23 and 2.61 Å, the gap is 1.26, 1.42 and 1.21 eV, so 2.21 Å was taken, at the peak of a curve through those.", "With the correction, the projection is 96% Sb p at the valence top, and 64% Mg s, 16% Sb d and 15% Sb s at the conduction bottom. Only 35% of the bottom projects on the atoms' orbitals, so much of it lies outside their spheres, which those shares don't show.", "Band gap in r²SCAN+rVV10 itself, by our DFT code in the ground state: 0.56 eV, indirect, from Γ to K."]}, "run_times": {"this_calculation": ["VASP, PBEsol-1/2 ground state and band-edge search, with the coarser runs that choose the correction (5 atoms, 196 k-points): 68 s on 16 vCPUs (Intel Xeon)."]}}